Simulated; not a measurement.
{"formula": "Pt5GeSb", "space_group": "P4/mmm", "property": "relaxed structure and formation energy", "method": {"name": "r²SCAN", "program": "our DFT code", "known_error": "On alloys and other crystals with few anions or none in our tests, it missed measured formation enthalpies by 0.05 eV per atom and volumes by 1.5% on average. Its competing phases and elements may have used any of our builds. Put on one zero, their energies agreed within 0.13 meV per atom in nine of ten, but about one magnetic run in fifty ended in another state."}, "notes": ["A learned potential took the relaxation's first steps, and DFT finished it. No distortion of lower symmetry was looked for, except any that an order of spins or orbitals brings, so the crystal may be unstable against one.", "The values with spin–orbit coupling rest on a further run, with no atom moved. All the others leave it out. In our tests on six compounds, our DFT code and VASP differed by 0.01 eV per atom on average in the coupling's effect on the formation energy.", "The hull is built from a list of measured and predicted phases of these elements, in the same method. Most of those were relaxed by a learned potential and then loosely by DFT, which in a few left the potential's cell as it was.", "In our tests the cohesive energies of 22 transition metals missed by 0.4 eV per atom on average, and a compound carries its elements' errors in proportion.", "The states at the Fermi level are averaged over about 0.1 eV.", "A label such as Pt1 counts that element's sites, in the structure's order.", "The formation energy is relative to fcc Pt, diamond Ge and rhombohedral Sb."], "structure": {"cell": {"a": 3.927, "c": 7.691}, "sites": [["Pt", "1a", 0, 0, 0], ["Pt", "4i", 0, 0.5, 0.259], ["Ge", "1c", 0.5, 0.5, 0], ["Sb", "1b", 0, 0, 0.5]], "relaxed_in": "r²SCAN", "before_relaxation": {"source": "a guess, made by putting other elements into a known structure and scaling its cell", "space_group": "P4/mmm", "cell": {"a": 3.98, "c": 7.689}, "sites": [["Pt", "1a", 0, 0, 0], ["Pt", "4i", 0, 0.5, 0.2651], ["Ge", "1c", 0.5, 0.5, 0], ["Sb", "1b", 0, 0, 0.5]]}}, "values": {"formation_energy_eV_per_atom": -0.226, "energy_above_hull_meV_per_atom": 108, "cohesive_energy_eV_per_atom": 5.2, "band_gap_eV": 0.0, "states_at_fermi_level_per_eV_per_atom": 0.58, "unenhanced_sommerfeld_coefficient_mJ_per_K2_per_mol_of_atoms": 1.36, "density_g_per_cm3": 16.38, "volume_Å3_per_atom": 16.94, "magnetic_order": "none", "formation_energy_with_spin_orbit_eV_per_atom": -0.181, "band_gap_with_spin_orbit_eV": 0.0, "states_at_fermi_level_with_spin_orbit_per_eV_per_atom": 0.6, "dimensions_of_bonding": 3, "is_polar": false, "nearest_neighbours_Å": {"Pt–Sb": 2.7, "Pt–Ge": 2.78}, "neighbours": {"Pt1": "4 Ge at 2.78 Å and 8 Pt at 2.80 Å [cuboctahedron]", "Pt2": "2 Sb at 2.70 Å, 6 Pt (4 at 2.78 and 2 at 2.80 Å) and 2 Ge at 2.80 Å", "Ge": "12 Pt (4 at 2.78 and 8 at 2.80 Å) [cuboctahedron]", "Sb": "8 Pt at 2.70 Å [distorted cube]"}, "shortest_distances_of_other_pairs_Å": {"Ge–Ge": 3.93, "Sb–Sb": 3.93}, "lowest_mixture_of_other_formulas": [{"formula": "Pt5Sb2", "space_group": "Cmcm", "share_of_atoms": 0.5, "formation_energy_eV_per_atom": -0.302, "structure_is_by_analogy": true}, {"formula": "Pt2Ge", "space_group": "I4/mmm", "share_of_atoms": 0.429, "formation_energy_eV_per_atom": -0.428, "structure_is_by_analogy": true}, {"formula": "Pt", "share_of_atoms": 0.071}], "energy_above_that_mixture_meV_per_atom": 108}, "notes_on_the_results": {"notes": ["Another structure of this formula, one built by analogy in space group P4/mmm too but with its atoms arranged differently, lies 53 meV per atom below the crystal. That structure has a formation energy of −0.279 eV per atom and 16.6 Å³ per atom, and is listed with 7 atoms in its primitive cell. On its own mesh of k-points, that structure's gap is zero in r²SCAN.", "No lower state came from starting with parallel or opposed spins."]}, "run_times": {"relaxation_and_ground_state": ["The learned potential PET-MAD, first guess at the structure, which DFT may not use (7 atoms): 18 s on 4 vCPUs (Intel Xeon).", "Our DFT code, r²SCAN single point, 12 runs: from 8 s (7 atoms, 294 k-points, light settings) to 42 s (14 atoms, 196 k-points, spin-polarised, light settings) on 4 vCPUs (Intel Xeon), summing to 3.6 min.", "Our DFT code, r²SCAN single point (14 atoms, 192 k-points, spin-polarised, light settings): 6 s on 16 vCPUs (AMD EPYC).", "Our DFT code, r²SCAN relaxation (7 atoms, 300 k-points, 6 steps): 23 s on 4 vCPUs (Intel Xeon).", "Our DFT code, r²SCAN single point with band energies (7 atoms, 384 k-points, bands at 175 k-points): 27 s on 4 vCPUs (Intel Xeon).", "Our DFT code, r²SCAN single point with density of states (7 atoms, 144 k-points, 1,152-point k-mesh for the density of states): 22 s on 4 vCPUs (Intel Xeon).", "Our DFT code, r²SCAN+SOC single point with density of states (7 atoms, 144 k-points, 1,152-point k-mesh for the density of states): 23 s on 16 vCPUs (Intel Xeon).", "Together these used 28 vCPU-minutes."]}}